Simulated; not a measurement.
{"formula": "KUO2(SO4)(OH)·H2O", "space_group": "P2_1/c", "property": "electric field gradients and quadrupole couplings", "method": {"name": "r²SCAN", "program": "dft", "known_error": "In our tests on 74 crystals, 83 quadrupole couplings of various elements lay typically 10% from the measured ones, and within 25% four times in five, though small ones can be far off."}, "notes": ["The gradients are for atoms at rest. Vzz is the tensor's principal value of largest size. A coupling is the size of eQVzz/h, for the isotope's tabulated quadrupole moment Q (Stone, IAEA, INDC(NDS)-0833, 2021). A site's number counts its element's sites in the structure's order. The gradients are calculated with harder PAW data than usual, which can change the gradients at elements other than U by about a tenth.", "Spin–orbit coupling is left out, which can move the gradients at and beside U. In our tests it moved some heavy elements' by next to nothing, and Bi's in Bi₂Se₃ by over half.", "Our tests had no ²H. Where water or a CH₃, NH₃ or NH₄ group turns, a measured coupling is an average, and can be far smaller.", "The remaining notes are on the crystal's structure and ground state.", "Where empty 5f levels set the gap, that in r²SCAN can be far narrower than a hybrid functional's, and we haven't tested it against measurement.", "With spin–orbit coupling a gap in r²SCAN is usually too narrow, so it needn't be nearer the real one than the gap without."], "caution": "Some of these results are doubtful; see the notes after them.", "structure": {"cell": {"a": 8.062, "b": 7.913, "c": 11.363, "beta": 107.63}, "sites": [["K", "4e", 0.0663, 0.0407, 0.2997], ["U", "4e", 0.4219, 0.1007, 0.7048], ["H", "4e", 0.1393, 0.1934, -0.0099], ["H", "4e", 0.3285, 0.1212, 0.0192], ["H", "4e", 0.3345, 0.6672, 0.3452], ["S", "4e", 0.2033, 0.7346, 0.5364], ["O", "4e", 0.0759, 0.6673, 0.5935], ["O", "4e", 0.1497, 0.706, 0.4024], ["O", "4e", 0.2184, 0.5784, 0.0595], ["O", "4e", 0.2457, 0.1672, 0.7594], ["O", "4e", 0.2636, 0.2231, 0.0221], ["O", "4e", 0.3762, 0.6527, 0.5917], ["O", "4e", 0.4104, 0.5132, 0.8483], ["O", "4e", 0.428, 0.6481, 0.3082]], "relaxed_in": "r²SCAN", "starting_structure": "a measured one from the Crystallography Open Database"}, "values": {"sites": {"K": {"Vzz_1e21_V_per_m2": 0.92, "asymmetry": 0.99, "isotope": "39K", "quadrupole_coupling_size_MHz": 1.34, "highest_NQR_line_MHz": 0.771}, "U": {"Vzz_1e21_V_per_m2": 99.3, "asymmetry": 0.38, "Vzz_axis": "towards a neighbouring O"}, "H1": {"Vzz_1e21_V_per_m2": 3.07, "asymmetry": 0.15, "isotope": "2H", "quadrupole_coupling_size_MHz": 0.212, "highest_NQR_line_MHz": 0.167}, "H2": {"Vzz_1e21_V_per_m2": 4.0, "asymmetry": 0.12, "isotope": "2H", "quadrupole_coupling_size_MHz": 0.276, "highest_NQR_line_MHz": 0.216}, "H3": {"Vzz_1e21_V_per_m2": 3.42, "asymmetry": 0.05, "isotope": "2H", "quadrupole_coupling_size_MHz": 0.236, "highest_NQR_line_MHz": 0.18}, "S": {"Vzz_1e21_V_per_m2": 2.05, "asymmetry": 0.95, "isotope": "33S", "quadrupole_coupling_size_MHz": 3.44, "highest_NQR_line_MHz": 1.96}, "O1": {"Vzz_1e21_V_per_m2": 13.1, "asymmetry": 0.14, "isotope": "17O", "quadrupole_coupling_size_MHz": 8.08, "highest_NQR_line_MHz": 2.42}, "O2": {"Vzz_1e21_V_per_m2": 13.1, "asymmetry": 0.09, "isotope": "17O", "quadrupole_coupling_size_MHz": 8.12, "highest_NQR_line_MHz": 2.43}, "O3": {"Vzz_1e21_V_per_m2": 13.8, "asymmetry": 0.2, "isotope": "17O", "quadrupole_coupling_size_MHz": 8.56, "highest_NQR_line_MHz": 2.55}, "O4": {"Vzz_1e21_V_per_m2": 0.98, "asymmetry": 0.39, "isotope": "17O", "quadrupole_coupling_size_MHz": 0.606, "highest_NQR_line_MHz": 0.177}, "O5": {"Vzz_1e21_V_per_m2": -14.3, "asymmetry": 0.69, "isotope": "17O", "quadrupole_coupling_size_MHz": 8.85, "highest_NQR_line_MHz": 2.46}, "O6": {"Vzz_1e21_V_per_m2": 13.8, "asymmetry": 0.1, "isotope": "17O", "quadrupole_coupling_size_MHz": 8.53, "highest_NQR_line_MHz": 2.55}, "O7": {"Vzz_1e21_V_per_m2": 0.69, "asymmetry": 0.32, "isotope": "17O", "quadrupole_coupling_size_MHz": 0.429, "highest_NQR_line_MHz": 0.126}, "O8": {"Vzz_1e21_V_per_m2": 8.79, "asymmetry": 0.37, "isotope": "17O", "quadrupole_coupling_size_MHz": 5.44, "highest_NQR_line_MHz": 1.59}}}, "ground_state": {"method": "r²SCAN", "program": "dft", "energy_above_hull_meV_per_atom": 0, "magnetic_order": "none"}, "notes_on_the_results": {"notes": ["Where the asymmetry is near 1, Vzz's sign and axis say little.", "The remaining notes are on the crystal's structure and ground state.", "The ground state's band edges weren't searched for again with spin–orbit coupling, so its gap with that may be too wide."]}, "run_times": {"this_property": ["r²SCAN single point with electric field gradients (56 atoms, 60 k-points, 800 eV cutoff): 98 s on 16 vCPUs (AMD EPYC)."]}}